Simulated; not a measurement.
{"formula": "Mg5NbRh6", "space_group": "Cmmm", "property": "relaxed structure and formation energy", "method": {"name": "r²SCAN", "program": "dft", "known_error": "On alloys and other crystals with few anions or none in our tests, it missed measured formation enthalpies by 0.05 eV per atom and volumes by 1.5% on average. Its competing phases and elements may have used any of our builds. Put on one zero, their energies agreed within 0.13 meV per atom in nine of ten, but about one magnetic run in fifty ended in another state."}, "notes": ["A learned potential took the relaxation's first steps, and DFT finished it. No distortion of lower symmetry was looked for, except any that an order of spins or orbitals brings, so the crystal may be unstable against one.", "The hull is built from a list of measured and predicted phases of these elements, in the same method. Most of those were relaxed by a learned potential and then loosely by DFT, which in a few left the potential's cell as it was.", "In our tests the cohesive energies of 22 transition metals missed by 0.4 eV per atom on average, and a compound carries its elements' errors in proportion.", "The states at the Fermi level are averaged over about 0.1 eV.", "A label such as Mg1 counts that element's sites, in the structure's order.", "The formation energy is relative to hcp Mg, bcc Nb and fcc Rh.", "Our list of phases has no other structure of this formula, so none was compared."], "structure": {"cell": {"a": 4.389, "b": 13.101, "c": 6.227}, "sites": [["Mg", "2a", 0, 0, 0], ["Mg", "4i", 0, 0.3331, 0], ["Mg", "4j", 0, 0.3292, 0.5], ["Nb", "2d", 0, 0, 0.5], ["Rh", "4l", 0, 0.5, 0.2567], ["Rh", "8n", 0, 0.1623, 0.2529]], "relaxed_in": "r²SCAN", "before_relaxation": {"source": "a calculated one from the Alexandria database", "space_group": "Cmmm", "cell": {"a": 4.429, "b": 13.231, "c": 6.277}, "sites": [["Mg", "2a", 0, 0, 0], ["Mg", "4i", 0, 0.3327, 0], ["Mg", "4j", 0, 0.3295, 0.5], ["Nb", "2d", 0, 0, 0.5], ["Rh", "4l", 0, 0.5, 0.2557], ["Rh", "8n", 0, 0.1626, 0.2527]]}}, "values": {"formation_energy_eV_per_atom": -0.588, "energy_above_hull_meV_per_atom": 0, "cohesive_energy_eV_per_atom": 4.56, "band_gap_eV": 0.0, "states_at_fermi_level_per_eV_per_atom": 0.39, "unenhanced_sommerfeld_coefficient_mJ_per_K2_per_mol_of_atoms": 0.93, "density_g_per_cm3": 7.72, "volume_Å3_per_atom": 14.92, "magnetic_order": "none", "dimensions_of_bonding": 3, "is_polar": false, "nearest_neighbours_Å": {"Nb–Rh": 2.62, "Mg–Rh": 2.65}, "neighbours": {"Mg1": "8 Rh (4 at 2.65 and 4 at 2.71 Å), 4 Mg at 3.10 Å and 2 Nb at 3.11 Å", "Mg2": "8 Rh (4 at 2.70, 2 at 2.71 and 2 at 2.74 Å) and 6 Mg (2 at 3.09, 2 at 3.10 and 2 at 3.11 Å)", "Mg3": "8 Rh (2 at 2.67, 4 at 2.68 and 2 at 2.70 Å), 4 Mg (2 at 3.02 and 2 at 3.11 Å) and 2 Nb at 3.13 Å", "Nb": "8 Rh (4 at 2.62 and 4 at 2.67 Å) and 6 Mg (2 at 3.11 and 4 at 3.13 Å)", "Rh1": "2 Nb at 2.67 Å, 6 Mg (2 at 2.70 and 4 at 2.71 Å) and 5 Rh (1 at 3.03 and 4 at 3.06 Å)", "Rh2": "1 Nb at 2.62 Å, 7 Mg at 2.65 to 2.74 Å and 6 Rh at 3.06 to 3.18 Å"}, "lowest_mixture_of_other_formulas": [{"formula": "Mg3NbRh4", "space_group": "I4/mmm", "share_of_atoms": 0.667, "formation_energy_eV_per_atom": -0.617, "structure_is_by_analogy": true}, {"formula": "MgRh", "space_group": "Pm-3m", "share_of_atoms": 0.333, "formation_energy_eV_per_atom": -0.467, "structure_is_from": "the Materials Project"}], "energy_above_that_mixture_meV_per_atom": -21}, "notes_on_the_results": {"notes": ["The relaxed crystal is itself among the listed phases, one from Alexandria.", "No lower state came from starting with parallel spins."]}, "run_times": {"relaxation_and_ground_state": ["The learned potential PET-MAD, first guess at the structure, which DFT may not use (12 atoms): 12 s on 4 vCPUs (Intel Xeon).", "r²SCAN single point, 5 runs (12 atoms): from 10 s (48 k-points, spin-polarised) to 26 s (480 k-points) on 4 vCPUs (AMD EPYC), summing to 87 s.", "r²SCAN relaxation, 2 runs (12 atoms, 4 steps): 13 s (192 k-points) and 15 s (480 k-points) on 16 vCPUs (AMD EPYC).", "r²SCAN single point with band energies (12 atoms, 270 k-points, bands at 204 k-points): 15 s on 16 vCPUs (AMD EPYC).", "Together these used 18 vCPU-minutes."]}}